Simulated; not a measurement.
{"formula": "Sr2PtAu3In4", "space_group": "P-4m2", "property": "electric field gradients and quadrupole couplings", "method": {"name": "r²SCAN", "program": "dft", "known_error": "These runs use's own PAW data, which differ from the ground state's."}, "notes": ["The gradients are for atoms at rest. Vzz is the tensor's principal value of largest size. A coupling is the size of eQVzz/h, for the isotope's tabulated quadrupole moment Q (Stone, IAEA, INDC(NDS)-0833, 2021). A site's number counts its element's sites in the structure's order.", "Spin–orbit coupling is left out, which can move the gradients at and beside Pt, Au and In. In our tests it moved some heavy elements' by next to nothing, and Bi's in Bi₂Se₃ by over half.", "We haven't compared a gradient at Pt with measurement, so the known error doesn't cover it."], "caution": "Some of these results are doubtful; see the notes after them.", "values": {"sites": {"Sr": {"Vzz_1e21_V_per_m2": 0.42, "asymmetry": 0.68, "isotope": "87Sr", "quadrupole_coupling_size_MHz": 3.07, "highest_NQR_line_MHz": 0.492}, "Pt": {"Vzz_1e21_V_per_m2": 9.62, "asymmetry": 0.0}, "Au1": {"Vzz_1e21_V_per_m2": 8.79, "asymmetry": 0.0, "Vzz_axis": "along c", "isotope": "197Au", "quadrupole_coupling_size_MHz": 116, "highest_NQR_line_MHz": 58.1}, "Au2": {"Vzz_1e21_V_per_m2": -2.1, "asymmetry": 0.18, "Vzz_axis": "along c (towards a neighbouring In)", "isotope": "197Au", "quadrupole_coupling_size_MHz": 27.7, "highest_NQR_line_MHz": 13.9}, "In1": {"Vzz_1e21_V_per_m2": -3.9, "asymmetry": 0.0, "isotope": "115In", "quadrupole_coupling_size_MHz": 72.7, "highest_NQR_line_MHz": 12.1}, "In2": {"Vzz_1e21_V_per_m2": -4.08, "asymmetry": 0.0, "isotope": "115In", "quadrupole_coupling_size_MHz": 76.1, "highest_NQR_line_MHz": 12.7}, "In3": {"Vzz_1e21_V_per_m2": 2.64, "asymmetry": 0.02, "isotope": "115In", "quadrupole_coupling_size_MHz": 49.4, "highest_NQR_line_MHz": 8.23}}}, "structure": {"cell": {"a": 4.719, "c": 11.083}, "sites": [["Sr", "2g", 0, 0.5, 0.2366], ["Pt", "1a", 0, 0, 0], ["Au", "1b", 0.5, 0.5, 0], ["Au", "2g", 0, 0.5, 0.6367], ["In", "1c", 0.5, 0.5, 0.5], ["In", "1d", 0, 0, 0.5], ["In", "2g", 0, 0.5, 0.8812]], "relaxed_in": "r²SCAN", "starting_structure": "a calculated one from the Alexandria database"}, "ground_state": {"method": "r²SCAN", "program": "dft", "energy_above_hull_meV_per_atom": 41, "magnetic_order": "none"}, "notes_on_the_results": {"notes": ["At Au2, a coarser mesh of k-points changes the gradient by 9%.", "By Löwdin's projections in the DFT code, Au1's d orbitals hold 9.65 electrons, and dxy + dx²−y² − (dxz + dyz)/2 − dz² is −0.01, with z along the axis of Vzz; Au2's d orbitals hold 9.64 electrons, and dxy + dx²−y² − (dxz + dyz)/2 − dz² is −0.01, with z along the axis of Vzz. These counts move charge from anions to cations, so they compare only between sites with like neighbours, and to about 0.03 electron. A positive imbalance makes Vzz more positive, but uneven p orbitals, which aren't counted, often outweigh it.", "The gradient at Pt is what is left of large parts that cancel.", "The gradient at Au1 and Au2 is less sure than the known error says. Those of linear gold(I) were 11 to 38% too small, and those of square-planar gold(III) up to 1.9 mm/s off, most of all where the measured one is near zero.", "At Sr, Pt, In1, In2 and In3, a coarser mesh of k-points may change the gradient by up to a quarter, or by 0.04 × 10²¹ V/m² where it is small."]}, "run_times": {"this_property": ["r²SCAN single point with electric field gradients (10 atoms, 1,620 k-points): 2.8 min on 4 vCPUs (Intel Xeon).", "r²SCAN single point with electric field gradients on a coarser k-mesh as a check (10 atoms, 768 k-points): 56 s on 4 vCPUs (Intel Xeon).", "r²SCAN single point (10 atoms, 384 k-points): 39 s on 4 vCPUs (AMD EPYC).", "Together these used 18 vCPU-minutes."]}}